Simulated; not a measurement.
{"formula": "Zr2Co2Sn", "space_group": "Cmmm", "property": "magnetic ordering temperature, exchange couplings and magnons", "method": {"name": "r²SCAN linear response, with a classical Monte Carlo", "program": "The DFT code and UppASD 6.0.2"}, "notes": ["The spins are turned slightly, with all the electrons free to relax, and the energy is mapped on E = −Σ J e·e over pairs of unit vectors, so a positive J favours parallel spins.", "The model leaves out anisotropy, which can hold a collinear order against a small gain.", "The Curie–Weiss temperature is much rougher than an ordering temperature, and can have the wrong sign where couplings compete.", "A coupling's neighbours are the number of such pairs that an atom of its first site has, on average.", "The values leave out spin–orbit coupling.", "The remaining notes are on the crystal's structure and ground state.", "r²SCAN puts the magnetic metals Cr, Fe and Co too low in energy beside many of their compounds, so one that has been made can seem unstable, most of all where that element is among its competing phases.", "A non-collinear magnetic order, of which none was calculated, may be lower.", "r²SCAN can give a metal moments that are too large, or that the real one lacks, and can choose the wrong order."], "caution": "Some of these results are doubtful; see the notes after them.", "structure": {"cell": {"a": 4.014, "b": 13.277, "c": 3.32}, "sites": [["Zr", "4i", 0, 0.1394, 0], ["Co", "4j", 0, 0.3011, 0.5], ["Sn", "2c", 0.5, 0, 0.5]], "relaxed_in": "r²SCAN", "starting_structure": "a calculated one from the Alexandria database"}, "values": {"neel_temperature_K": null, "mean_field_temperature_K": null, "curie_weiss_temperature_K": 425, "model_keeps_the_order": false, "magnon_bandwidth_meV": null, "mean_spins_with_what_they_induce_μB": {"Co": 0.87}, "chief_couplings": [{"pair": "Co–Co", "distance_Å": 2.42, "neighbours": 1, "spins": "parallel", "J_meV": 61.7}, {"pair": "Co–Co", "distance_Å": 2.42, "neighbours": 1, "spins": "opposed", "J_meV": 1.7}, {"pair": "Co–Co", "distance_Å": 3.32, "neighbours": 2, "spins": "parallel", "J_meV": 33.4}, {"pair": "Co–Co", "distance_Å": 4.01, "neighbours": 2, "spins": "opposed", "J_meV": 0.46}, {"pair": "Co–Co", "distance_Å": 4.11, "neighbours": 2, "spins": "parallel", "J_meV": -11.1}, {"pair": "Co–Co", "distance_Å": 4.11, "neighbours": 2, "spins": "opposed", "J_meV": -5.7}, {"pair": "Co–Co", "distance_Å": 5.21, "neighbours": 4, "spins": "opposed", "J_meV": -2.1}, {"pair": "Co–Co", "distance_Å": 5.28, "neighbours": 1, "spins": "opposed", "J_meV": 5.3}, {"pair": "Co–Co", "distance_Å": 6.17, "neighbours": 1, "spins": "opposed", "J_meV": -5.0}, {"pair": "Co–Co", "distance_Å": 6.17, "neighbours": 1, "spins": "parallel", "J_meV": -1.9}, {"pair": "Co–Co", "distance_Å": 6.64, "neighbours": 2, "spins": "parallel", "J_meV": 8.7}, {"pair": "Co–Co", "distance_Å": 6.64, "neighbours": 2, "spins": "parallel", "J_meV": 1.0}]}, "ground_state": {"method": "r²SCAN", "program": "dft", "energy_above_hull_meV_per_atom": 48, "magnetic_order": "antiferromagnetic"}, "notes_on_the_results": {"notes": ["With all its spins parallel, the crystal lies 22 meV per spin above this order in r²SCAN, which is far more than in the model. So its spins don't follow the model, and none of these values can be relied on.", "In this calculation it is a metal.", "All of one atom's couplings add up to: Co +150 meV. In such a sum each counts as positive where it favours this order. The model fades them out between 12 and 24 Å, and each sum is of the faded ones, though the chief couplings are given whole. Pairs that the crystal's symmetry relates have different couplings in this order, which no Heisenberg model on a rigid lattice would give. One cause may be that the order strains the cell, so that the pairs' lengths differ from those listed by up to 0.05 Å. The couplings are therefore averaged for all but the magnons, and then add up to: Co +97.6 meV. In the model, parallel spins lie 6.1 meV per spin below this order, with the structure held.", "Cooled in UppASD, the model ends in a spiral or canted state, 7.1 meV per spin below this order. That gain is 12.8% of the cooled state's energy. In that state the Co–Co pairs at 2.42 Å that are opposed in this order have a mean cosine of +0.71, and the Co–Co pairs at 4.11 Å that are opposed in this order have a mean cosine of +0.71.", "In a classical Monte Carlo (UppASD) the cooled state orders at 189 K, against 432 K in mean field. Since that state isn't the collinear order that was calculated, neither of its temperatures is given as a value. Couplings from small turns may not hold so far from the calculated order, so they suggest only that turning some spins would lower it. Moments this small change their size as they turn, which the model leaves out, so the temperatures may be wrong by a factor of two or more.", "The response is on a k-mesh of 512 points, with a smearing of 0.1 eV.", "A metal's distant couplings converge slowly. In our test on 142 metals of up to 16 atoms, by the force theorem, a k-mesh 1.5 times as fine, with the couplings faded out by 36 Å, changed the mean-field temperature by a median 1%. It changed those stiffnesses and magnon speeds that we would give as values by a median 3%, and one in ten by over 14%, and it reversed the order's stability against small turns in 9 of the metals.", "The remaining notes are on the crystal's structure and ground state.", "Another structure of this formula, one built by analogy in space group P4/mbm, lies 28 meV per atom below the crystal.", "In its magnetic order, a distortion strains the crystal by up to 0.6% and shifts atoms by up to 0.03 Å, which is averaged out in the structure that is given."]}, "run_times": {"this_property": ["r²SCAN single point (10 atoms, 84 k-points, spin-polarised, light settings): 11 s on 4 vCPUs (AMD EPYC).", "r²SCAN single point with exchange couplings (10 atoms, 512 k-points, spin-polarised): 8.3 min on 16 vCPUs (Intel Xeon).", "UppASD, classical Heisenberg Monte Carlo temperature scan with the model's ground state and spin waves (4 spins and 2,576 couplings per cell, supercells of some thousands of spins): 16 min on 4 vCPUs (AMD EPYC).", "Together these used 3.3 vCPU-hours."]}}